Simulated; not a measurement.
{"formula": "LuOsH5", "space_group": "Cmcm", "property": "refractive index and optical absorption", "method": {"name": "r²SCAN by independent particles, moved to HSE06's gap, without excitons, local fields, phonons or spin–orbit coupling", "program": "dft", "known_error": "In our tests on 54 crystals with direct gaps over 1.2 eV, it missed the refractive index measured below the gap by 3% on average, while Abbe numbers were about a quarter too high, and absorption near the edge was often only half the measured."}, "notes": ["If p, d or f levels of Os form a band edge, spin–orbit coupling mixes them, which can shrink the spread between polarisations.", "If this gap lies between the filled and the empty d levels of Os, excitations within that shell can absorb light far below it.", "The onsets share the error of HSE06's gap. In our tests on 13 compounds of Ru, Rh or Os without moments, to which it gave under 2.3 eV, HSE06's gap was always wider than the measured one, by 0.35 eV on average.", "Coordinates of k are in the reciprocal axes of the conventional cell.", "The remaining notes are on the crystal's structure and ground state.", "The gap in r²SCAN is typically 20 to 30% too narrow, by our tests.", "With spin–orbit coupling a gap in r²SCAN is usually too narrow, so it needn't be nearer the real one than the gap without."], "caution": "Some of these results are doubtful; see the notes after them.", "values": {"refractive_index_at_long_wavelengths": 2.73, "electronic_permittivity": 7.46, "refractive_index_at_589_nm": 2.95, "refractive_index_at_589_nm_by_polarisation": {"along a": 2.77, "along b": 2.79, "along c": 3.25}, "birefringence_at_long_wavelengths": 0.264, "birefringence_at_589_nm": 0.482, "abbe_number": null, "onset_of_direct_absorption_at_1_per_μm_eV": 2.67, "onset_above_band_gap_eV": 0.06, "onset_of_direct_absorption_at_10_per_μm_eV": 2.7, "direct_absorption_at_589_nm_per_μm": 0, "efficiency_of_an_ideal_solar_cell_0.5_μm_thick_by_direct_absorption_percent": 9.2}, "structure": {"cell": {"a": 4.672, "b": 8.231, "c": 6.041}, "sites": [["Lu", "4c", 0, 0.3267, 0.25], ["Os", "4a", 0, 0, 0], ["H", "4c", 0, 0.8849, 0.25], ["H", "16h", 0.2322, 0.3718, 0.5644]], "relaxed_in": "r²SCAN", "starting_structure": "a guess, made by putting other elements into another crystal's structure, and relaxing or resizing it with learned potentials"}, "ground_state": {"method": "r²SCAN", "program": "dft", "energy_above_hull_meV_per_atom": 0, "magnetic_order": "none"}, "notes_on_the_results": {"notes": ["Every transition is moved up by 0.75 eV, which makes the least direct gap 2.67 eV, as in HSE06. The band gap in HSE06 is 2.60 eV, and without phonons nothing is absorbed between the two.", "The transition across r²SCAN's least direct gap, at a point near k = (0, 0, 0.27), is allowed: its Kane energy 2|p|²/m is 1.67 eV, as a mean over polarisations (0.00 along a, 0.00 along b and 5.0 along c).", "Some polarisation reaches 1 per μm at 2.67 eV, and at 2.95 eV all of them do, a spread of 0.28 eV. By axis, it is first reached at 2.73 eV along a, 2.95 eV along b and 2.67 eV along c.", "Up to 10 eV, the mean ε₂, smoothed by 0.1 eV, has peaks of 6.9 at 4.4 eV and 9.1 at 7.0 eV.", "The mean index rises by 0.3040 from 656 to 486 nm, for an Abbe number of 6.4, which doesn't count, since the crystal absorbs at or near those wavelengths.", "Sunlight (AM1.5G) offers 5.0 mA/cm² above the band gap of 2.60 eV, of which a film 500 nm thick on a mirror, with no reflection at its front, absorbs 4.3 by direct transitions. With only the radiative loss of a perfect absorber with that gap, a film's efficiency would be 9.2%.", "Spin–orbit coupling, which is left out, narrows the least direct gap by 0.14 eV, and may move the onsets by as much."]}, "run_times": {"this_property": ["HSE06 single point with band energies (14 atoms, 90 k-points, bands at 5 k-points): 28 s on 16 vCPUs (Intel Xeon).", "r²SCAN single point with independent-particle optics (14 atoms, 144 k-points, 72-point k-mesh for the optics, 98 bands, k·p interpolation between the k-points): 65 s on 4 vCPUs (Intel Xeon).", "r²SCAN single point with independent-particle optics (14 atoms, 144 k-points, 1 k-point for the optics, 39 empty bands): 16 s on 4 vCPUs (Intel Xeon).", "Together these used 13 vCPU-minutes."]}}